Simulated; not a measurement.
{"formula": "CdAl2Se4", "space_group": "I-4", "property": "second-order optical susceptibility", "method": {"name": "r²SCAN perturbation theory to third order, for the electrons at low frequency with the ions held, on the structure from r²SCAN+rVV10", "program": "The DFT code, with our own scripts for the figures over directions", "known_error": "In our tests on 17 crystals with gaps over 1.5 eV in r²SCAN, a main entry was typically 15% from the one measured with infrared light and at worst 3 times it, in NaNO₂, and small entries were far rougher."}, "notes": ["The response has local fields but no excitons, and keeps r²SCAN's own gap, which is about 2.7 eV on its k-mesh, though a mesh can miss the band edges.", "d is half of χ⁽²⁾, in Voigt's notation with x, y and z along a, b and c. Symmetry, and Kleinman's at low frequency, gives the entries that aren't listed, and all change sign in the inverted crystal.", "A powder's d is Kurtz and Perry's root mean square over orientations, which ignores phase matching. The largest d is a size, without its sign.", "Miller's ratio is the powder's d over the cube of the mean linear susceptibility.", "The remaining notes are on the crystal's structure and ground state.", "The gap in r²SCAN+rVV10 is typically 20 to 30% too narrow, by our tests."], "caution": "The crystal's structure or ground state is in some doubt; see the notes after the results.", "values": {"powder_d_pm_per_V": 13.4, "largest_d_with_pump_and_harmonic_polarised_alike_pm_per_V": 18.4, "light_polarised_for_that_d": "at θ = 55° from z and φ = 39° from x", "d_pm_per_V": {"d14": -15.5, "d31": -3.35}, "refractive_indices_for_light_polarised": {"across c": 2.375, "along c": 2.353}, "miller_ratio_pm_per_V": 0.137}, "structure": {"cell": {"a": 5.774, "c": 10.72}, "sites": [["Cd", "2a", 0, 0, 0], ["Al", "2b", 0, 0, 0.5], ["Al", "2c", 0, 0.5, 0.25], ["Se", "8g", 0.2343, 0.228, 0.3623]], "relaxed_in": "r²SCAN+rVV10", "starting_structure": "a measured one from the Crystallography Open Database"}, "ground_state": {"method": "r²SCAN+rVV10", "program": "dft", "energy_above_hull_meV_per_atom": 0, "magnetic_order": "none"}, "notes_on_the_results": {"notes": ["The remaining notes are on the crystal's structure and ground state.", "Learned potentials relaxed some other structures of this formula and put them higher, and DFT didn't calculate them, so one may still be lower."]}, "run_times": {"this_property": ["r²SCAN DFPT Raman tensors and χ⁽²⁾ with their ground state (7 atoms, 4×4×4 k-mesh, 9×9×9 k-mesh for the density and further k-points of its own for the field's response): 2.0 min on 16 vCPUs (AMD EPYC)."]}}